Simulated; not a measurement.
{"formula": "CdZnTe2", "space_group": "Cm", "property": "band gap under pressure", "method": {"name": "r²SCAN+rVV10, from cells of slightly less and more volume with the shape and atoms relaxed, at 0 K", "program": "dft", "known_error": "In our tests of r²SCAN on nine mostly stiff crystals without moments, the gap's dE/d ln V was on average 1.0 eV from the measured one and its dE/dP 7 meV per GPa, though a soft crystal's error per GPa can be many times that."}, "notes": ["The slopes leave out spin–orbit coupling, which can change them.", "The remaining notes are on the crystal's structure and ground state.", "The gap in r²SCAN+rVV10 is typically 20 to 30% too narrow, by our tests.", "With spin–orbit coupling a gap in r²SCAN+rVV10 is usually too narrow, so it needn't be nearer the real one than the gap without."], "values": {"gap_slope_with_pressure_meV_per_GPa": 78.7, "gap_slope_with_log_volume_eV": -3.65, "least_direct_gap_slope_with_log_volume_eV": -3.65, "hydrostatic_bulk_modulus_GPa": 46.4}, "structure": {"cell": {"a": 16.469, "b": 4.433, "c": 7.714, "beta": 117.39}, "sites": [["Cd", "2a", 0, 0, 0], ["Cd", "2a", 0.2414, 0, 0.9093], ["Zn", "2a", 0.4921, 0, 0.4873], ["Zn", "2a", 0.7496, 0, 0.4172], ["Te", "2a", 0.0501, 0, 0.6985], ["Te", "2a", 0.3097, 0, 0.3185], ["Te", "2a", 0.5676, 0, 0.248], ["Te", "2a", 0.8088, 0, 0.7966]], "relaxed_in": "r²SCAN+rVV10", "starting_structure": "a calculated one from the Alexandria database"}, "ground_state": {"method": "r²SCAN+rVV10", "program": "dft", "energy_above_hull_meV_per_atom": 19, "band_gap_eV": 1.41, "band_gap_with_spin_orbit_eV": 1.16, "magnetic_order": "none"}, "notes_on_the_results": {"notes": ["With 2% less and more volume (steps of 0.02 in ln V), and the shape and atoms relaxed, the pressure changes by +0.97 and −0.89 GPa, which is a bulk modulus of 46.4 GPa. Each 1% of volume changes a by 0.33%, b by 0.37% and c by 0.32%, and the angles too.", "The r²SCAN+rVV10 gap changes by +73 meV when squeezed and by −73 meV when stretched, so dE/d ln V is −3.65 eV and dE/dP is 78.7 meV per GPa.", "The gap stays direct, so the least direct gap has nearly the same slope.", "The remaining notes are on the crystal's structure and ground state.", "Another structure of this formula, one from the Materials Project in space group I-42d, lies 15 meV per atom below the crystal."]}, "run_times": {"this_property": ["r²SCAN+rVV10 relaxation in a fixed cell, 7 runs (8 atoms, 160 k-points): from 11 s (1 step) to 31 s (4 steps) on 16 vCPUs (AMD EPYC), summing to 2.7 min.", "r²SCAN+rVV10 single point with band energies, 3 runs (8 atoms, 45 k-points, bands at 44 k-points): 16 to 19 s each on 4 vCPUs (AMD EPYC), summing to 52 s.", "Together these used 46 vCPU-minutes."]}}